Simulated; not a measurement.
{"formula": "IrPTe", "space_group": "Pbca", "property": "point defect", "of": {"defect": "C on P's site"}, "method": {"name": "HSE06 supercell at one k-point, with the atoms held where r²SCAN left them after a search in PBEsol, and corrected for its size", "program": "VASP 6.6.1, with our DFT code for the band gap and the permittivities, and pydefect 0.10.1 for the correction"}, "notes": ["Charges from +1 to −1 were calculated, in a supercell of 96 atoms whose images lie 12.2 Å apart. There, at one mean-value k-point, away from Γ, VASP relaxed nine defect structures with PBEsol, and then, with r²SCAN, the best at each charge that the defect held. A relaxation stops, often at its first step in the second functional, once it is predicted to gain under 4 meV more in the first or 8 meV in the second, and that gain is counted. One that runs out of steps may have up to 50 meV left. The size correction (after Kumagai and Oba) uses a static permittivity of 20 to 24 by axis.", "VASP then ran HSE06 on three of the defect's structures and on the perfect cell, with the atoms held. Those are the states that were stable in r²SCAN or might become so, and the hybrid hasn't tested any other charge. The valence-band top is the perfect cell's highest level, moved by r²SCAN's step from its k-point to the true top, and the gap of 1.5 eV is HSE06's by our DFT code. These values leave out spin–orbit coupling, which hardly changes the ground state's gap.", "This method has missed carriers that trap themselves on low-spin Co in its oxides, so it may miss one on Ir here, and a level near a band edge may in truth be deeper.", "Only the nearest neighbours are listed, so longer bonds may be left out.", "The remaining notes are on the crystal's structure and ground state.", "A real form can lie above another if it is made at high pressure or temperature. DFT can also misrank two forms, as r²SCAN puts rutile above anatase, and hcp Co above bcc."], "caution": "Some of these results are doubtful; see the notes after them.", "structure": {"cell": {"a": 6.069, "b": 6.089, "c": 12.305}, "sites": [["Ir", "8c", 0.0209, 0.174, 0.1418], ["P", "8c", 0.123, 0.5455, 0.1898], ["Te", "8c", 0.1197, 0.2112, 0.9271]], "relaxed_in": "r²SCAN", "starting_structure": "a calculated one from the Materials Project"}, "values": {"host_band_gap_eV": 1.53, "stable_charges": null, "transition_levels": null}, "ground_state": {"method": "r²SCAN", "program": "our DFT code", "energy_above_hull_meV_per_atom": 36, "magnetic_order": "none"}, "notes_on_the_results": {"notes": ["A charge of +1 isn't counted, since its last carriers may belong to the host, and stay near the defect only in so small a cell. But it may be a real state of the defect.", "As the Fermi level rises through the gap, the defect's charge seems to go from +1 to −1. (+1/−1) isn't settled, and came out 0.35 eV above the valence-band top and 1.18 eV below the conduction-band bottom. It takes more than one electron at once (negative U), and there the charge 0 lies 0.11 eV higher.", "Counting from the valence-band top, the study from r²SCAN's energies, in the same gap, has (0/−1) at 0.42 eV. Not all of that study's levels are settled.", "At a charge of −1, it has 3 Ir at 2.26 to 2.37 Å and 1 Te at 2.30 Å, where P had 3 Ir at 2.37 to 2.42 Å and 1 Te at 2.54 Å. At a charge of +1, it has 2 Ir at 2.02 Å and 1 Te at 2.44 Å, where P had 3 Ir at 2.37 to 2.42 Å and 1 Te at 2.54 Å (of which 1 Ir is now 3.13 Å away), and lies 0.6 Å off the site.", "The remaining notes are on the crystal's structure and ground state.", "Another structure of this formula, one built by analogy with a form of IrAsTe, in space group P2_13, lies 28 meV per atom below the crystal.", "Without spin–orbit coupling, a narrow gap in r²SCAN of a compound of Sb, Te, Hg or Tl can be too wide as well as too narrow."], "on_the_method": {"known_error": "Only two deep acceptors' levels were checked, which were 0.06 and 0.13 eV deeper than measured."}}, "run_times": {"this_property": ["Our DFT code, r²SCAN single point (24 atoms, 24 k-points): 15 s on 4 vCPUs (AMD EPYC).", "Our DFT code, HSE06 single point with band energies (24 atoms, 75 k-points, bands at 4 k-points): 6.2 min on 32 vCPUs (AMD EPYC).", "Our DFT code, r²SCAN single point with band energies (24 atoms, 75 k-points, bands at 4 k-points): 10 s on 16 vCPUs (AMD EPYC).", "Our DFT code, r²SCAN DFPT Γ-point phonons, permittivity and Born charges with their ground state (24 atoms, 48 k-points, further k-points of its own for the field's response): 3.3 min on 16 vCPUs (AMD EPYC).", "pydefect, finite-size charge corrections, 10 runs: 2 to 4 s each on 4 vCPUs, summing to 24 s.", "Its runs, timed or not, include those on the perfect crystal, and the semilocal search for the defect's structures."]}}